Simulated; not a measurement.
{"kind": "the pinning of a ferroelectric domain wall by a point defect", "material": "BaTiO₃", "phase": "the tetragonal perovskite (P4mm), whose non-polar parent is cubic", "condition": "a bulk crystal with a and b held at SrTiO₃'s measured lattice constant (doi:10.1007/s002690000103) and c relaxed, as in an epitaxial film", "wall": "180° wall on (100)", "defect": "Mn in place of Ti, neutral", "site": "at (0.5, 0.5, 0.5) of the non-polar parent's cell", "method": "Plane-wave PAW DFT at 0 K, with no applied field and no zero-point energy, in our DFT code, whose builds are named with the runs below. The main method is r²SCAN+rVV10, on whose forces the structures were relaxed. The periodic cell has 180 sites and two walls, and is 35 Å long. Its vectors are held at the clean cell's, midway through a step. The defect repeats every 7.8 Å along the wall, one to 65 Å², and every energy is for that area. One wall was put at 4 places, 3.9 Å apart. At each, the defect began on its own site, wherever the switching had carried that, and its diffusion wasn't searched. Deep in a domain the defect lies 9.7 Å or more from either wall. Each time DFT relaxed it, the learned potential PET-MAD then relaxed 11 shaken copies, and DFT tried the lowest other forms that it found, and those from the wall's other places, if any. A wall's stated distance leaves out any slide or lean of under a fifth of a step. At its lowest place, the host's moves and any empty site count from a clean cell whose wall lies only about there, which can shift them by 0.1 Å or more. A climbing elastic band joins each place to the next. It began on the clean wall's path, and on another too where PET-MAD found a lower one from other orders of the moving rows. The wall was held flat, so that all the rows of atoms in one plane reverse together, and PET-MAD proposed the band's steps. A wall that moves row by row meets lower barriers. The values in r²SCAN, PBEsol, LDA and HSE06 are single points on the main method's structures, which tend to agree better than separate relaxations would. In one test such points' barriers in the LDA and HSE06 changed by 15 mJ/m² with the cell's length, or about a fifth of a typical 180° wall's. Our DFT code's energies are on a shifted 3×3×1 k-mesh, where the relaxations and the images of the bands had 2×2×1, at a cutoff of 540 eV (510 in HSE06). Its search for lower electronic states was on for each of those points, and the defect's were spin-polarised.", "numerical_checks": "For 55 cases in AlN, GaN and ZnO, a cell of 1.5 or 2 times the area, with longer columns, changed 54 bindings by 0.012 eV on average (7% of their mean size, and 0.15 eV at most, though some under 0.04 eV rose by half or more), and one by 0.22 eV, or 46% (GaN's N vacancy with a charge of +3, which took another form in the wider cell). But the barrier through the defect, less the clean wall's, fell in 46 of the 47 that have one, on average by about 100% of its mean size, and in nine enough to change its sign. For three defects in PbTiO₃, at 2.25 times the area, those two changes were 27% and 87%. For six at HfO₂'s Pbca wall, at twice the area, they were 7% and 104%, and for a charged vacancy the second changed sign. At another of HfO₂'s (010) walls three bindings fell by 8 to 38%, most for a charged vacancy that had held the wall partway through a step. So barriers, and such bindings, hold only for the cell that is named. Other walls of fluorites, and the niobates, hadn't been compared so. In 16 cases VASP's bindings on the same structures differed by 4% on average. Three times as many shaken copies changed none of 15 defects in AlN, HfO₂ and PbTiO₃ by over 1 meV, but shakes can miss a lower form altogether. Only fluorites can have had such starts, and the method says if they did. ", "series": ["The 180° wall on (100), in BaTiO₃, a bulk crystal with a and b held at SrTiO₃'s measured lattice constant (doi:10.1007/s002690000103) and c relaxed, as in an epitaxial film, with a defect at (0.5, 0.5, 0.5) of the non-polar parent's cell, in a supercell of 180 sites, changing the defect"], "lab_check": "No measured barrier or binding energy was found, nor any directly measured wall energy, so those are unchecked. The check on walls' widths was missed. In the main method PbTiO₃'s 90° wall has a width 2ξ of 3.5 Å, against 10 to 15 Å imaged at room temperature (65 to 77% less), and its energy of 70 mJ/m² is 40% above an estimate from those images (both as quoted in arXiv:cond-mat/0109257). Its 180° wall on SrTiO₃'s lattice goes from −90% to +90% in 1.4 cells, against 2 to 3 (arXiv:2209.01912). BaTiO₃'s 90° wall couldn't be compared, since its unstrained tetragonal phase is unstable at 0 K. PbTiO₃'s c/a is 1.086 in the main method and 1.167 in plain r²SCAN, against 1.064 at room temperature (2 and 10% more; doi:10.1107/S2052520616005114). Fe paired with an oxygen vacancy pins walls more than Nb does, as the hardening of PZT suggests (PMC5458888).", "frame": "The wall lies in the xy plane, with the domain A above it and B below, and a step moves it upwards, so that B grows. From the non-polar parent, A's cations are shifted against its anions towards +x, and B's towards −x, and at a 90° wall both towards +z as well. A row is a line of atoms along x.", "meanings": "The binding energy is how far the lowest of the wall's places lies below the defect deep in the domain that it prefers. It's about zero or negative for a defect that repels the wall. The highest climb is the largest rise from any place to a later one as the wall passes, where steps beyond those calculated are taken to have the clean barrier.", "binding_energy_eV": {"r²SCAN+rVV10": 0.01, "r²SCAN": 0.01, "PBEsol": 0.013, "LDA": 0.015, "HSE06": 0.01}, "energy_deep_in_B_less_that_deep_in_A_eV": {"r²SCAN+rVV10": 0.0, "r²SCAN": 0.0, "PBEsol": 0.0, "LDA": 0.0, "HSE06": 0.0}, "clean_wall's_barrier_eV": {"r²SCAN+rVV10": 0.321, "r²SCAN": 0.337, "PBEsol": 0.335, "LDA": 0.378, "HSE06": 0.435}, "barrier_of_the_step_through_the_defect_upwards_and_downwards_eV": {"r²SCAN+rVV10": [0.344, 0.344], "r²SCAN": [0.36, 0.36], "PBEsol": [0.356, 0.356], "LDA": [0.406, 0.406], "HSE06": [0.477, 0.477]}, "highest_climb_to_pass_the_defect_upwards_and_downwards_eV": {"r²SCAN+rVV10": [0.344, 0.344], "r²SCAN": [0.36, 0.36], "PBEsol": [0.356, 0.356], "LDA": [0.406, 0.406], "HSE06": [0.477, 0.477]}, "agreement": "Every method puts the defect's binding energy to the wall within 0.02 of zero. The methods agree on the sign of the barrier of the step through the defect, as the mean of its two directions, less the clean wall's, and span 50% of the largest value. The methods agree on the sign of the highest climb to pass the defect, in the harder direction, less the clean wall's barrier, and span 50% of the largest value.", "as_the_wall_passes": {"states": ["defect deep in A", "wall 5.8 Å below the defect", "top of band 1", "wall 1.9 Å below the defect", "top of band 2", "wall 1.9 Å above the defect", "top of band 3", "wall 5.8 Å above the defect", "defect deep in B"], "energies_eV": {"r²SCAN+rVV10": [0.0, -0.002, 0.316, -0.01, 0.334, -0.01, 0.315, -0.002, 0.0], "r²SCAN": [0.0, -0.001, 0.332, -0.01, 0.35, -0.01, 0.332, -0.002, 0.0], "PBEsol": [0.0, -0.002, 0.324, -0.014, 0.342, -0.014, 0.324, -0.003, 0.0], "LDA": [0.0, -0.002, 0.366, -0.015, 0.391, -0.015, 0.366, -0.003, 0.0], "HSE06": [0.0, -0.001, 0.434, -0.01, 0.466, -0.01, 0.434, -0.001, 0.0]}}, "in_r²SCAN+rVV10": {"clean_wall_energy_mJ_per_m2": 18, "single_domain": {"lattice_Å": {"a": 3.905, "c": 4.159}, "tensile_stress_GPa": {"a": -4.9, "c": 0.0}, "change_of_polarisation_as_the_wall_passes_by_Berry_phases_µC_per_cm2": 86.8}, "deep_in_A": {"Mn in place of Ti": {"distances_to_the_nearest_counter_ions_Å": [1.8, 1.92, 1.92, 1.93, 1.93, 2.2], "Bader_charge": 1.96, "moment_µB": 2.62}, "furthest_move_of_a_host_atom": "O, by 0.10 Å"}, "deep_in_B": {"Mn in place of Ti": {"distances_to_the_nearest_counter_ions_Å": [1.8, 1.92, 1.92, 1.93, 1.93, 2.2], "Bader_charge": 1.96, "moment_µB": 2.62}, "furthest_move_of_a_host_atom": "O, by 0.09 Å"}, "at_the_lowest_of_the_wall's_places": {"Mn in place of Ti": {"distances_to_the_nearest_counter_ions_Å": [1.81, 1.91, 1.92, 1.93, 1.93, 2.2], "Bader_charge": 1.96, "moment_µB": 2.62}, "furthest_move_of_a_host_atom": "O, by 0.09 Å"}}, "from_the_last_filled_level_to_the_first_empty_one_on_the_k-mesh_deep_in_A_deep_in_B_and_at_the_lowest_place_eV": {"r²SCAN+rVV10": [2.2, 2.2, 2.21], "HSE06": [3.13, 3.12, 3.13], "with_the_walls_and_no_defect": {"r²SCAN+rVV10": 2.52, "HSE06": 3.63}}, "structure_in_r²SCAN+rVV10": {"about": "The atoms within 3.9 Å of the defect at the lowest of the wall's places, in Å from it.", "atoms": ["Mn 0.000 0.000 0.000", "O 1.806 0.000 0.004", "O -0.073 0.000 -1.909", "O -0.105 0.000 1.915", "O -0.100 1.927 0.000", "O -0.100 -1.928 0.000", "O -2.205 0.000 0.004", "Ba 1.998 1.930 -1.920", "Ba 1.998 -1.931 -1.920", "Ba 2.054 1.931 1.923", "Ba 2.054 -1.932 1.923", "Ba -2.075 1.955 1.951", "Ba -2.075 -1.955 1.951", "Ba -2.130 1.956 -1.953", "Ba -2.130 -1.956 -1.953", "Ti 0.072 0.000 3.882", "Ti -0.188 0.000 -3.888"]}, "run_times": ["r²SCAN+rVV10 relaxation of the unit cell in our DFT code, with starts or steps proposed by the learned potential PET-MAD, and its Berry phases, 2 runs (5 atoms): 30 to 33 s each on 8 vCPUs (AMD EPYC).", "r²SCAN+rVV10 relaxations and elastic bands of a clean wall in our DFT code, with starts or steps proposed by the learned potential PET-MAD (45 atoms): 736 s on 8 vCPUs (AMD EPYC).", "r²SCAN+rVV10 single points in our DFT code, with a search for lower electronic states (45 atoms): 212 s on 8 vCPUs (AMD EPYC).", "r²SCAN+rVV10 relaxations and elastic bands of the clean wall in the defect's cell, in our DFT code, with starts or steps proposed by the learned potential PET-MAD (180 atoms): 1,840 s on 32 vCPUs (AMD EPYC).", "r²SCAN+rVV10 relaxations of the defect with the wall at one place, in our DFT code, with starts or steps proposed by the learned potential PET-MAD, 6 runs (180 atoms): 370 to 1,133 s each on 32 vCPUs (Intel Xeon).", "r²SCAN+rVV10 relaxations in our DFT code, where the defect's forms at the wall's places differed, from each other's: 5 s on 32 vCPUs (Intel Xeon).", "r²SCAN+rVV10 elastic bands of one step of the wall, in our DFT code, with starts or steps proposed by the learned potential PET-MAD, 3 runs (180 atoms): 2,606 to 4,507 s each on 32 vCPUs (Intel Xeon).", "r²SCAN+rVV10 single points in our DFT code, with a search for lower electronic states, 2 runs (180 atoms): 961 to 1,737 s each on 32 vCPUs (AMD EPYC).", "r²SCAN single points in our DFT code, with a search for lower electronic states, 2 runs (180 atoms): 653 to 2,454 s each on 32 vCPUs (AMD EPYC, Intel Xeon).", "PBEsol single points in our DFT code, with a search for lower electronic states, 2 runs (180 atoms): 346 to 1,316 s each on 32 vCPUs (AMD EPYC).", "LDA single points in our DFT code, with a search for lower electronic states, 2 runs (180 atoms): 200 to 1,301 s each on 32 vCPUs (AMD EPYC).", "HSE06 single points in our DFT code, with a search for lower electronic states, 2 runs (180 atoms): 204 to 810 s each on one H100."]}